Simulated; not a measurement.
{"formula": "Ba2Pd3PtAs4", "space_group": "P-4m2", "property": "optical response and colour of a metal", "method": {"name": "r²SCAN", "program": "dft", "known_error": "In our tests on 21 metals, its reflectance near 633 nm missed the measured one by 4 percentage points in the median, but by 19 to 28 in copper, TiN and AuAl₂, and in an earlier test by 38 in VN."}, "notes": ["The spectrum is that of independent particles, without local fields or spin–orbit coupling. The free electrons' damping isn't calculated, but taken as 0.1 eV. The transitions between bands are smeared by 0.1 eV, and their lifetimes, which would smooth peaks and dips, are left out.", "A reflectance is a flat surface's at normal incidence, and the colour is that of its mirror reflection in daylight. They and ε are means over polarisations. The film is free-standing and has that mean ε, and the sunlight is AM1.5G. The sphere is far smaller than the wavelength, and a value for a range is a mean over photon energy. The dip is the lowest clear local minimum from 390 to 750 nm, and its place is only rough.", "The lowest plasmon is taken as the first energy at which ε₁ rises through zero with an ε₂ under 2, or under 5 if that zero is sharp. The strongest peak of energy loss can lie far higher. Over 8 eV ε₁ often grazes zero, so the plasmon can be many eV wide, and another zero could have counted. Its energy hasn't been tested against measurement."], "structure": {"cell": {"a": 4.562, "c": 10.177}, "sites": [["Ba", "2g", 0, 0.5, 0.2526], ["Pd", "1a", 0, 0, 0], ["Pd", "2g", 0, 0.5, 0.6156], ["Pt", "1b", 0.5, 0.5, 0], ["As", "1c", 0.5, 0.5, 0.5], ["As", "1d", 0, 0, 0.5], ["As", "2g", 0, 0.5, 0.8783]], "relaxed_in": "r²SCAN", "starting_structure": "a calculated one from the Alexandria database"}, "values": {"unscreened_plasma_energy_of_free_electrons_eV": 4.15, "least_unscreened_plasma_energy_over_polarisations_eV": 1.2, "polarisation_of_plasmon_and_onset": "across c", "lowest_plasmon_eV": 12.68, "interband_onset_eV": null, "reflectance_percent": {"450 nm": 28, "550 nm": 41, "633 nm": 54, "650 nm": 56}, "permittivity_at_633_nm": {"ε1": -4.7, "ε2": 7.9}, "dip_in_reflectance": {"wavelength_nm": 480, "reflectance_percent": 25}, "interband_ε2": {"0.5 eV": 45, "0.75 eV": 31, "1 eV": 29, "1.25 eV": 23, "1.5 eV": 14, "2 eV": 7.4, "3 eV": 7.6, "5 eV": 7.3}, "plasmonic_quality_−ε1/ε2_at_633_nm": 0.59, "colour_CIELAB": {"L*": 70, "a*": 9, "b*": 18, "C*": 20}, "sunlight_absorbed_by_an_opaque_piece_percent": 44, "daylight_through_a_10_nm_film_percent": 54, "width_of_hyperbolic_range_eV": 0.0, "absorption_of_a_small_sphere_in_water_um2_per_um3": {"400 to 700 nm": 26, "700 to 1350 nm": 7.0}, "mean_interband_ε2_from_800_to_2500_nm": 27}, "ground_state": {"method": "r²SCAN", "program": "dft", "energy_above_hull_meV_per_atom": 48, "magnetic_order": "none"}, "notes_on_the_results": {"notes": ["The free electrons' plasma energy is 4.15 eV (5.0 across c and 1.2 along c). The plasmon is given for light polarised across c, where the crystal conducts best. That polarisation's ε₁ first rises through zero at 2.37 eV, but with an ε₂ of 5.4 that is too damped to count as a plasmon. The lowest zero that is sharp, or has little loss, is the plasmon at 12.68 eV. By axis, the lowest plasmons are: none under 8 eV (a zero at 2.37 eV is too damped) across c and 2.51 eV along c.", "Up to 8 eV, the mean ε₂ of the transitions between bands has local peaks of 8.2 at 3.2 eV and 6.8 at 7.3 eV. For light polarised across c, the ε₂ of the transitions between bands is already over 1 at 0.3 eV, the lowest energy that is looked at, so no onset is given. A clear window, in which it stays under 1 just above the plasmon, is looked for only where the plasmon lies under 5 eV.", "At 633 nm, depending on the polarisation, it reflects 52% across c and 58% along c, a contrast of 6 points.", "Between 0.5 and 5 eV, a small sphere of it in water absorbs with its most prominent peak at 2.32 eV, where its cross-section for each volume is 37 μm² per μm³ and ε is −1.9 + 5.7i for the polarisation that absorbs most. The sphere's plasmon needs ε₁ near −3.5 and a small ε₂.", "From 0.3 eV, the lowest energy that is looked at, to 0.89 eV, ε₁ is negative for one polarisation and positive for another, and that is the widest of several such stretches. But to count as hyperbolic it has to be larger in size than ε₂ in both, and no such range is 0.05 eV wide. Within that stretch it comes nearest at 0.30 eV, where ε is −267 + 170i across c and 45 + 64i along c."]}, "run_times": {"this_property": ["r²SCAN single point with independent-particle optics (10 atoms, 294 k-points, 147-point k-mesh for the optics, 169 bands, k·p interpolation between the k-points): 2.5 min on 4 vCPUs (AMD EPYC)."]}}